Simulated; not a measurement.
{"formula": "Ca2CeHfP4", "space_group": "P2/m", "property": "effective masses", "method": {"name": "r²SCAN without spin–orbit coupling or phonons, as the bare bands' conductivity masses, averaged over each edge's carriers at 300 K", "program": "The DFT code and BoltzTraP2 26.3.1", "known_error": "We have no test on f bands, whose masses depend strongly on the functional."}, "notes": ["A carrier's mass is the harmonic mean over directions.", "The distance to the next band is the least at one k-point, among the states within 0.1 eV of the edge.", "The remaining notes are on the crystal's structure and ground state.", "r²SCAN leaves the 4f electron of trivalent Ce at the Fermi level, which can make an insulator a metal. A partly filled 4f shell has several states in r²SCAN, and a calculation can end in one that is up to 0.1 eV per atom above the lowest."], "caution": "Some of these results are doubtful; see the notes after them.", "values": {"electron_mass_mₑ": 0.32, "electron_masses_by_direction_mₑ": {"along b": 0.21, "at 4° from [101]": 0.28, "at 5° from [10−1]": 1.1}, "electron_density_of_states_mass_mₑ": 0.55, "effective_density_of_conduction_states_at_300_K_per_cm3": 1e+19, "conduction_bottom_at": "Γ", "distance_to_the_next_conduction_band_eV": 0.01, "hole_mass_mₑ": 0.69, "hole_masses_by_direction_mₑ": {"along b": 0.56, "at 8° from a": 0.61, "at 8° from the normal to the ab plane": 1.1}, "hole_density_of_states_mass_mₑ": 0.9, "effective_density_of_valence_states_at_300_K_per_cm3": 2.2e+19, "valence_top_at": "Γ", "distance_to_the_next_valence_band_eV": 0.0}, "structure": {"cell": {"a": 6.907, "b": 3.987, "c": 7.004, "beta": 108.99}, "sites": [["Ca", "1a", 0, 0, 0], ["Ca", "1e", 0.5, 0.5, 0], ["Ce", "1f", 0, 0.5, 0.5], ["Hf", "1g", 0.5, 0, 0.5], ["P", "2m", 0.2574, 0, 0.7286], ["P", "2n", 0.2708, 0.5, 0.2767]], "relaxed_in": "r²SCAN", "starting_structure": "a calculated one from the Alexandria database"}, "ground_state": {"method": "r²SCAN", "program": "dft", "energy_above_hull_meV_per_atom": 20, "magnetic_order": "none"}, "notes_on_the_results": {"notes": ["The conduction band may be cerium's 4f, which r²SCAN misplaces.", "The remaining notes are on the crystal's structure and ground state.", "In r²SCAN, a gap as narrow as this crystal's is often half the real one, or less.", "Its Ce comes out tetravalent, with no moment, which is doubtful in a compound without N, O, F or Cl: in our tests Ce was trivalent in all 30 such compounds that had a gap and a measured structure, though most of their formulas ask for that. So the real crystal, if it exists, may have moments on Ce, and then a narrower gap or none, whatever the method's usual error."]}, "run_times": {"this_property": ["r²SCAN single point with band energies (8 atoms, 120 k-points, bands at 88 k-points): 28 s on 4 vCPUs (Intel Xeon).", "r²SCAN single point with band energies, 4 runs (8 atoms, 120 k-points): from 10 s to 15 s (both of those: bands at 320 k-points) on 16 vCPUs (Intel Xeon), summing to 49 s.", "BoltzTraP2, band interpolation and Boltzmann transport (8 atoms, 7 bands, 601 irreducible k-points): 7 s on 4 vCPUs (AMD EPYC).", "Together these used 15 vCPU-minutes."]}}